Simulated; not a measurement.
{"formula": "Y3Ni2Ir7", "space_group": "R-3m", "property": "plasma frequency and Fermi velocity", "method": {"name": "r²SCAN", "program": "The DFT code and BoltzTraP2 26.3.1", "known_error": "In our tests on 28 metals, its plasma frequencies missed the measured ones by 13% in the median and were mostly too high, most of all in the magnets Fe and FeSn, at 1.7 and 2.6 times the measured."}, "notes": ["BoltzTraP2 interpolated the bands from 826 irreducible k-points. The sums over the Fermi surface are at 300 K, without spin–orbit coupling. The plasma frequency is Drude's, unscreened. All electrons are taken to have one mean free path λ, which isn't calculated. Correlations that make electrons heavier are left out."], "structure": {"cell": {"a": 5.253, "c": 25.214}, "sites": [["Y", "3a", 0, 0, 0], ["Y", "6c", 0, 0, 0.14], ["Ni", "6c", 0, 0, 0.3334], ["Ir", "3b", 0, 0, 0.5], ["Ir", "18h", 0.1657, 0.8343, 0.2539]], "relaxed_in": "r²SCAN", "starting_structure": "a calculated one from the Alexandria database"}, "values": {"plasma_frequency_eV": 3.03, "rms_fermi_velocity_1e5_m_per_s": 2.58, "resistivity_times_mean_free_path_1e-16_ohm_m2": 14.8, "lowest_plasma_frequency_eV": 2.82, "highest_plasma_frequency_eV": 3.12, "resistivity_times_mean_free_path_along_best_axis_1e-16_ohm_m2": 13.7, "resistivity_times_mean_free_path_along_worst_axis_1e-16_ohm_m2": 17.6}, "ground_state": {"method": "r²SCAN", "program": "dft", "energy_above_hull_meV_per_atom": 0, "magnetic_order": "none"}, "notes_on_the_results": {"notes": ["The plasma frequency is 3.12 eV in the ab plane and 2.82 along c, with a root mean square of 3.03. On their own k-mesh, these sums have 0.88 states per eV and atom at the Fermi level.", "The resistivity times λ is 13.7 × 10⁻¹⁶ Ω m² in the ab plane and 17.6 along c, with a harmonic mean of 14.8."]}, "run_times": {"this_property": ["r²SCAN single point with band energies (12 atoms, 256 k-points, bands at 48 k-points): 21 s on 4 vCPUs (AMD EPYC).", "r²SCAN single point with band energies, 6 runs (12 atoms, 256 k-points): from 13 s (bands at 132 k-points) to 27 s (bands at 826 k-points) on 16 vCPUs (AMD EPYC), summing to 2.1 min.", "BoltzTraP2, band interpolation and Boltzmann transport, 4 runs (12 atoms, 8 bands): from 3 s (48 irreducible k-points) to 5 s (826 irreducible k-points) on 4 vCPUs (AMD EPYC), summing to 15 s.", "Together these used 36 vCPU-minutes."]}}